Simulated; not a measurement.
{"formula": "YSn", "space_group": "Cmcm", "property": "optical response and colour of a metal", "method": {"name": "r²SCAN", "program": "dft", "known_error": "In our tests on 21 metals, its reflectance near 633 nm missed the measured one by 4 percentage points in the median, but by 19 to 28 in copper, TiN and AuAl₂, and in an earlier test by 38 in VN."}, "notes": ["The spectrum is that of independent particles, without local fields or spin–orbit coupling. The free electrons' damping isn't calculated, but taken as 0.1 eV. The transitions between bands are smeared by 0.1 eV, and their lifetimes, which would smooth peaks and dips, are left out.", "A reflectance is a flat surface's at normal incidence, and the colour is that of its mirror reflection in daylight. They and ε are means over polarisations. The film is free-standing and has that mean ε, and the sunlight is AM1.5G. The sphere is far smaller than the wavelength, and a value for a range is a mean over photon energy. The dip is the lowest clear local minimum from 390 to 750 nm, and its place is only rough.", "The lowest plasmon is taken as the first energy at which ε₁ rises through zero with an ε₂ under 2, or under 5 if that zero is sharp. The strongest peak of energy loss can lie far higher. Over 8 eV ε₁ often grazes zero, so the plasmon can be many eV wide, and another zero could have counted. Its energy hasn't been tested against measurement."], "values": {"unscreened_plasma_energy_of_free_electrons_eV": 3.64, "least_unscreened_plasma_energy_over_polarisations_eV": 2.21, "polarisation_of_plasmon_and_onset": "along c", "lowest_plasmon_eV": 13.69, "interband_onset_eV": null, "reflectance_percent": {"450 nm": 45, "550 nm": 43, "633 nm": 43, "650 nm": 42}, "permittivity_at_633_nm": {"ε1": 8.4, "ε2": 14}, "dip_in_reflectance": {"wavelength_nm": 740, "reflectance_percent": 40}, "interband_ε2": {"0.5 eV": 13, "0.75 eV": 23, "1 eV": 20, "1.25 eV": 18, "1.5 eV": 13, "2 eV": 15, "3 eV": 15, "5 eV": 9.4}, "colour_CIELAB": {"L*": 72, "a*": 2, "b*": -2, "C*": 3}, "sunlight_absorbed_by_an_opaque_piece_percent": 52, "daylight_through_a_10_nm_film_percent": 30, "width_of_hyperbolic_range_eV": 0.0, "absorption_of_a_small_sphere_in_water_um2_per_um3": {"400 to 700 nm": 13, "700 to 1350 nm": 7.5}, "mean_interband_ε2_from_800_to_2500_nm": 18}, "structure": {"cell": {"a": 4.501, "b": 11.419, "c": 4.287}, "sites": [["Y", "4c", 0, 0.1347, 0.25], ["Sn", "4c", 0, 0.4069, 0.25]], "relaxed_in": "r²SCAN", "starting_structure": "a calculated one from the Open Quantum Materials Database"}, "ground_state": {"method": "r²SCAN", "program": "dft", "energy_above_hull_meV_per_atom": 0, "magnetic_order": "none"}, "notes_on_the_results": {"notes": ["The free electrons' plasma energy is 3.64 eV (2.2 along a, 2.8 along b and 5.2 along c). The plasmon is given for light polarised along c, where the crystal conducts best. That polarisation's ε₁ first rises through zero at 1.27 eV, but with an ε₂ of 13 that is too damped to count as a plasmon. The lowest zero that is sharp, or has little loss, is the plasmon at 13.69 eV.", "Up to 8 eV, the mean ε₂ of the transitions between bands has local peaks of 23 at 0.8 eV and 15 at 3.0 eV. For light polarised along c, the ε₂ of the transitions between bands is already over 1 at 0.3 eV, the lowest energy that is looked at, so no onset is given. A clear window, in which it stays under 1 just above the plasmon, is looked for only where the plasmon lies under 5 eV.", "Between 0.5 and 5 eV, a small sphere of it in water absorbs with its most prominent peak at 1.48 eV, where its cross-section for each volume is 10 μm² per μm³ and ε is 1.7 + 11i for the polarisation that absorbs most. By 5 eV that cross-section has risen further, to 57. The sphere's plasmon needs ε₁ near −3.5 and a small ε₂.", "From 0.37 eV to 1.44 eV, ε₁ is negative for one polarisation and positive for another, and that is the widest of several such stretches. But to count as hyperbolic it has to be larger in size than ε₂ in both, and no such range is 0.05 eV wide. Within that stretch it comes nearest at 0.57 eV, where ε is 14 + 23i along a, 24 + 26i along b and −59 + 20i along c."]}, "run_times": {"this_property": ["r²SCAN single point with independent-particle optics (4 atoms, 576 k-points, 41 empty bands): 6.2 min on 4 vCPUs (AMD EPYC)."]}}